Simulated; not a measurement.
{"formula": "CaCd", "space_group": "Pm-3m", "property": "Bader charges", "method": {"name": "r²SCAN, with Bader's analysis of the density", "program": "our DFT code", "known_error": "In our tests on over 100 crystals, our DFT code's and VASP's mean charges of an element differed by 0.01 e in the median, and by about 0.3 e at most, in perchlorates, where our DFT code's match a calculation with all the electrons."}, "notes": ["A Bader charge is not an oxidation state: in a salt it's usually smaller, and in an alloy it also counts how the atoms share the space.", "Our own script averages the atoms' charges, and gives any maximum of the density on a bond between two like atoms of a non-metal or metalloid to those atoms.", "Electrons between the atoms, as in an electride, count as an atom's unless the density has a maximum there."], "caution": "The crystal's structure or ground state is in some doubt; see the notes after the results.", "values": {"mean_charges_e": {"Ca": 1.31, "Cd": -1.31}, "mean_basin_volumes_Å3": {"Ca": 15.9, "Cd": 39.7}}, "structure": {"cell": {"a": 3.818}, "sites": [["Ca", "1a", 0, 0, 0], ["Cd", "1b", 0.5, 0.5, 0.5]], "relaxed_in": "r²SCAN", "starting_structure": "a calculated one from the Materials Project"}, "ground_state": {"method": "r²SCAN", "program": "our DFT code", "energy_above_hull_meV_per_atom": 0, "magnetic_order": "none"}, "notes_on_the_results": {"notes": ["The remaining notes are on the crystal's structure and ground state.", "Learned potentials relaxed some other structures of this formula and put them higher, and DFT didn't calculate them, so one may still be lower."]}, "run_times": {"this_property": ["Our DFT code, r²SCAN single point with Bader charges (2 atoms, 4,000 k-points): 5 s on 4 vCPUs (AMD EPYC)."]}}